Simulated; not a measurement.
{"formula": "MoSe2", "space_group": "P-6m2", "property": "Raman spectrum", "method": {"name": "harmonic modes at Γ, from force constants by displacements in r²SCAN+rVV10, and Born charges and Raman tensors by perturbation theory in r²SCAN, with Placzek's formula for a powder's areas at 532 nm and 300 K, off resonance", "program": "The DFT code, with our own scripts for the modes, their symmetries and their areas", "known_error": "In our tests on 40 insulators, half of 110 measured Raman lines were met within 1.4%, and nine in ten within 7%; the line of largest area was the one that is measured strongest in 8 of 10 crystals (whose spectra we took from memory), and no efficiency was set against a measured one."}, "notes": ["Strongest means of largest area. Widths aren't calculated, and a narrow line may stand taller.", "Only a few kinds of bond are examined in naming a mode's motion, so it may also stretch others.", "Polar modes are given at their transverse frequencies, with only the Raman area that is scattered within about 15 cm⁻¹ of those. Their longitudinal and oblique waves scatter at other frequencies, and are left out of the lines, the total and the shares.", "Stability away from Γ wasn't calculated.", "The remaining notes are on the crystal's structure and ground state.", "The gap in r²SCAN+rVV10 is typically 20 to 30% too narrow, by our tests."], "caution": "Some of these results are doubtful; see the notes after them.", "values": {"lines_allowed_by_symmetry": 3, "strongest_line_cm-1": 246, "strongest_line_percent_of_area": 70, "strongest_line_efficiency_1e-9_per_cm_per_sr": 1700, "total_efficiency_1e-9_per_cm_per_sr": 2500, "lines": [{"frequency_cm-1": 167, "symmetry": "E″", "area_percent_of_strongest": "<1", "kinetic_energy_and_motion": "Se 100%"}, {"frequency_cm-1": 246, "symmetry": "A1′", "area_percent_of_strongest": 100, "kinetic_energy_and_motion": "Se 100%"}, {"frequency_cm-1": 288, "symmetry": "E′", "area_percent_of_strongest": 44, "kinetic_energy_and_motion": "Mo 62%, Se 38%; stretches Mo–Se"}], "optical_modes_by_where_symmetry_allows_them": {"Raman": "A1′ + E″", "infrared": "A2″", "Raman and infrared": "E′"}, "mean_electronic_permittivity": 11.19}, "measured": ["Measured on MoSe2 (2H, P63/mmc): electronic permittivity 17.1 (in the basal plane, infrared reflectivity)."], "structure": {"cell": {"a": 3.302, "c": 7.165}, "sites": [["Mo", "1a", 0, 0, 0], ["Se", "2h", "1/3", "2/3", 0.2314]], "relaxed_in": "r²SCAN+rVV10", "starting_structure": "a calculated one from the Alexandria database"}, "ground_state": {"method": "r²SCAN+rVV10", "program": "dft", "energy_above_hull_meV_per_atom": 26, "magnetic_order": "none"}, "notes_on_the_results": {"notes": ["In the vibration at 246 cm⁻¹, with the largest move of an atom taken as 0.1 Å, the first-order changes of length include +0.07 Å for Mo–Se (2.53 Å long).", "With a least direct gap of only 1.55 eV in r²SCAN+rVV10, the Raman strengths are rough, and in our test a gap of 1.2 eV gave ZnO the wrong strongest line. They grow fast as a gap narrows, so any error in the gap shows in them, and a laser of 2.33 eV that is near the real gap, or above it, gives other strengths, by resonance.", "The remaining notes are on the crystal's structure and ground state.", "In a separate calculation of its elastic constants at 0 K, a strain lowered the structure's energy, so it came out mechanically unstable. These values are for it undistorted.", "The crystal lies 26 meV per atom above another structure of this formula, one from the Materials Project in space group R3m.", "Another structure of this formula, one from the Materials Project in space group P6_3/mmc, lies 20 meV per atom below the crystal."]}, "run_times": {"this_property": ["r²SCAN+rVV10 finite-difference Γ-point phonons with their ground state (3 atoms, 256 k-points): 30 s on 4 vCPUs (Intel Xeon).", "r²SCAN DFPT permittivity and Born charges with their ground state (3 atoms, 256 k-points, further k-points of its own for the field's response): 26 s on 4 vCPUs (Intel Xeon).", "r²SCAN DFPT Raman tensors and χ⁽²⁾ with their ground state (3 atoms, 196 k-points, 500-point k-mesh for the density and further k-points of its own for the field's response): 37 s on 16 vCPUs (Intel Xeon).", "Together these used 14 vCPU-minutes."]}}